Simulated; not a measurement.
{"formula": "ScOsO4", "space_group": "P2_1/c", "property": "relaxed structure and formation energy", "method": {"name": "r²SCAN", "program": "dft", "known_error": "On oxides and halides in our tests, it missed measured formation enthalpies by 0.07 eV per atom and volumes by 1% on average. Its competing phases and elements may have used any of our builds. Put on one zero, their energies agreed within 0.13 meV per atom in nine of ten, but about one magnetic run in fifty ended in another state."}, "notes": ["A learned potential took the relaxation's first steps, and DFT finished it. No distortion of lower symmetry was looked for, except any that an order of spins or orbitals brings, so the crystal may be unstable against one.", "The values with spin–orbit coupling rest on a further run, with no atom moved and the spins started along c. All the others leave it out.", "The hull is built from a list of measured and predicted phases of these elements, in the same method. Most of those were relaxed by a learned potential and then loosely by DFT, which in a few left the potential's cell as it was.", "In our tests the cohesive energies of 22 transition metals missed by 0.4 eV per atom on average, and a compound carries its elements' errors in proportion.", "A label such as O1 counts that element's sites, in the structure's order.", "The formation energy is relative to hcp Sc (ferromagnetic in r²SCAN, unlike the real metal; the moments lower that metal by about 40 meV per Sc atom), hcp Os and O₂ molecules.", "Our list of phases has no other structure of this formula, so none was compared.", "Its gap is called direct or indirect in the zone of the magnetic cell, which is twice as large as the crystal's primitive cell and folds its bands.", "With spin–orbit coupling a gap in r²SCAN is usually too narrow, so it needn't be nearer the real one than the gap without.", "The magnetic orders were compared without spin–orbit coupling, which is strong on Os, and can change which is lowest.", "r²SCAN can choose the wrong magnetic order, or give one to a crystal that really has none."], "caution": "Some of these results are doubtful; see the notes after them.", "values": {"formation_energy_eV_per_atom": -2.26, "energy_above_hull_meV_per_atom": 0, "cohesive_energy_eV_per_atom": 6.18, "band_gap_eV": 0.88, "gap_is_direct": false, "least_direct_gap_eV": 0.96, "density_g_per_cm3": 7.25, "volume_Å3_per_atom": 11.42, "magnetic_order": "antiferromagnetic", "kind_of_order_is_decided_in_this_method": true, "net_moment_μB_per_formula_unit": 0.0, "formation_energy_with_spin_orbit_eV_per_atom": -2.263, "band_gap_with_spin_orbit_eV": 0.67, "dimensions_of_bonding": 3, "is_polar": false, "nearest_neighbours_Å": {"Os–O": 1.93, "Sc–O": 2.07}, "neighbours": {"Sc": "6 O (2 at 2.07, 2 at 2.08 and 2 at 2.16 Å) [ScO₆ octahedron, angles 75 to 105°]", "Os": "6 O (2 at 1.93 and 4 at 1.97 Å) [OsO₆ octahedron, angles 83 to 97°]", "O1": "1 Os at 1.93 Å and 2 Sc at 2.07 and 2.08 Å", "O2": "2 Os at 1.97 Å and 1 Sc at 2.16 Å"}, "shortest_distances_of_other_pairs_Å": {"Sc–Os": 3.14, "Sc–Sc": 3.64, "Os–Os": 3.64}, "lowest_mixture_of_other_formulas": [{"formula": "Os2O5", "space_group": "C2/c", "share_of_atoms": 0.583, "formation_energy_eV_per_atom": -1.088, "structure_is_from": "OQMD"}, {"formula": "Sc2O3", "space_group": "Ia-3", "share_of_atoms": 0.417, "formation_energy_eV_per_atom": -3.857, "structure_is_from": "the Materials Project"}], "energy_above_that_mixture_meV_per_atom": -19}, "structure": {"cell": {"a": 5.67, "b": 4.68, "c": 5.578, "beta": 112.22}, "sites": [["Sc", "2a", 0, 0, 0], ["Os", "2d", 0.5, 0, 0.5], ["O", "4e", 0.1689, 0.179, 0.3668], ["O", "4e", 0.3644, 0.7102, 0.6704]], "relaxed_in": "r²SCAN", "before_relaxation": {"source": "a calculated one from the Alexandria database", "space_group": "P2_1/c", "cell": {"a": 5.712, "b": 4.739, "c": 5.624, "beta": 112.75}, "sites": [["Sc", "2a", 0, 0, 0], ["Os", "2d", 0.5, 0, 0.5], ["O", "4e", 0.1684, 0.1836, 0.366], ["O", "4e", 0.3661, 0.7123, 0.668]]}}, "notes_on_the_results": {"notes": ["Through its 6 O, Sc shares edges with 2 Os, and corners with 4 Sc (Sc–O–Sc 123°) and 4 Os. Through its 6 O, Os shares edges with 2 Sc, and corners with 4 Sc and 4 Os (Os–O–Os 135°).", "Without a U, the gap in r²SCAN of a compound with moments on an open d shell can be several times too narrow."]}, "run_times": {"relaxation_and_ground_state": ["The learned potential PET-MAD, first guess at the structure, which DFT may not use (12 atoms): 7 s on 4 vCPUs (AMD EPYC).", "r²SCAN single point, 2 runs (12 atoms): 9 s (64 k-points, spin-polarised) and 11 s (210 k-points, light settings) on 4 vCPUs (Intel Xeon).", "r²SCAN single point, 15 runs (spin-polarised): from 4 s (12 atoms, 210 k-points, light settings) to 22 s (24 atoms, 96 k-points, light settings) on 16 vCPUs, summing to 2.7 min.", "r²SCAN relaxation, 3 runs (spin-polarised): from 26 s (24 atoms, 75 k-points, 8 steps) to 31 s (12 atoms, 256 k-points, 8 steps) on 16 vCPUs (Intel Xeon), summing to 84 s.", "r²SCAN single point with band energies, 5 runs (24 atoms, spin-polarised): from 13 s (144 k-points, bands at 6 k-points) to 37 s (144 k-points, bands at 72 k-points) on 16 vCPUs (Intel Xeon), summing to 2.0 min.", "r²SCAN+SOC single point with band energies, 2 runs (24 atoms, 48 k-points): 16 s (bands at 12 k-points) and 55 s (with a search for the band edges over many further k-points) on 16 vCPUs.", "Together these used 2.0 vCPU-hours."]}}